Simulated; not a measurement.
{"formula": "K2AgUCl8", "space_group": "P2/m", "property": "orbital make-up of the electronic states", "method": {"name": "r²SCAN+U (U = 1 eV on uranium), with Löwdin's projections of the states", "program": "dft", "known_error": "We haven't tested it with a U on an f shell, and without a U another choice of orbitals often changes a share by 10 to 60% of itself, and typically moves a centre by 0.1 eV, or by 0.3 for an early metal's d and 0.7 for a metal's p."}, "notes": ["The DFT code projects the states on free atoms' orbitals, made orthogonal by Löwdin's method, and our own script averages over energy, so counts and shares are approximate.", "A shell's centre is the mean energy of the middle 80% of its filled states, over all its element's atoms, and its marks are the means around their 10% and 90% points. Its count includes its share of the bonds, so a formally empty shell has one too.", "Energies are from the valence-band top, and states are counted down to −12 eV, or −17 for K 3p, U 6d and Cl 3p. A shell may have gaps between its marks, so its centre is a mean and needn't be a level. Weight in a distant band can pull a mark far out, and the centre too.", "The U lowers the filled states of the shell that it acts on and raises the empty ones, so these figures depend on its size.", "In reality the 5f states of U are much changed by spin–orbit coupling and by correlation, which are left out, so their figures are only a rough guide.", "The shares of the highest filled and the lowest empty state are means over any states that are degenerate with them. Those within 0.3 eV can differ, since a flatter band nearby can outweigh that state.", "The rest of the states lies in shells that aren't named, such as most elements' outer s, or in no orbital, as between the atoms. Most metals' empty p shells aren't projected on, so their neighbours' counts and shares take in part of that weight.", "The d shell of U is wide enough to take in part of the neighbours' states, so its weight in the filled states can be too high.", "The remaining notes are on the crystal's structure and ground state.", "The ground state's moments on uranium are the spins alone, without the orbital moments that spin–orbit coupling brings. The real moments on uranium, and their order, may be quite different, or they may vanish.", "In our tests on UO₂, CeO₂ and CeF₃, the gap in r²SCAN+U was about 1 to 3 eV too narrow (against the measured gaps in Chen and Kaltsoyannis, J. Phys. Chem. C 126, 11426, 2022; Lukens et al., Chemical Science, 2023; and Itoh et al., Journal of Luminescence, 2009).", "With spin–orbit coupling a gap in r²SCAN+U is usually too narrow, so it needn't be nearer the real one than the gap without.", "r²SCAN+U can choose the wrong magnetic order, or give one to a crystal that really has none."], "caution": "The crystal's structure or ground state is in some doubt; see the notes after the results.", "structure": {"cell": {"a": 6.415, "b": 9.634, "c": 6.638, "beta": 96.1}, "sites": [["K", "2i", 0, 0.2303, 0], ["Ag", "1g", 0.5, 0, 0.5], ["U", "1h", 0.5, 0.5, 0.5], ["Cl", "2m", 0.2539, 0, 0.2099], ["Cl", "2n", 0.262, 0.5, 0.1649], ["Cl", "4o", 0.2781, 0.3112, 0.6331]], "relaxed_in": "r²SCAN+U (U = 1 eV on uranium)", "starting_structure": "a calculated one from the Alexandria database"}, "values": {"filled_shells": {"K 3p": {"electrons_per_atom": 6.0, "centre_eV": -12.42, "lower_mark_eV": -12.5, "upper_mark_eV": -12.3}, "Ag 4d": {"electrons_per_atom": 9.8, "centre_eV": -1.53, "lower_mark_eV": -3.0, "upper_mark_eV": -0.2}, "U 6d": {"electrons_per_atom": 2.4, "centre_eV": null, "lower_mark_eV": null, "upper_mark_eV": -3.4}, "U 5f": {"electrons_per_atom": 2.6, "centre_eV": -2.29, "lower_mark_eV": -3.0, "upper_mark_eV": -1.6}, "Cl 3p": {"electrons_per_atom": 5.4, "centre_eV": -2.62, "lower_mark_eV": -4.0, "upper_mark_eV": -1.0}}, "shares_within_0.3_eV_of_the_valence_band_top_percent": {"Ag 4d": 44, "Cl 3p": 43, "U 5f": 1, "the rest": 12}, "shares_within_0.3_eV_of_the_conduction_band_bottom_percent": {"U 5f": 74, "Cl 3p": 23, "the rest": 3}, "shares_of_the_highest_filled_state_percent": {"Ag 4d": 47, "Cl 3p": 32, "U 5f": 3, "the rest": 18}, "shares_of_the_lowest_empty_state_percent": {"U 5f": 78, "Cl 3p": 18, "the rest": 3}, "other_spins_edge_below_the_valence_band_top_eV": 0.01, "other_spins_edge_above_the_conduction_band_bottom_eV": 0.48, "top_and_bottom_have_opposite_spins": true}, "ground_state": {"method": "r²SCAN+U", "program": "dft", "energy_above_hull_meV_per_atom": 46, "magnetic_order": "ferromagnetic", "kind_of_order_is_decided_in_this_method": false}, "notes_on_the_results": {"notes": ["Part of U 6d lies far down, among the s bands, which pull its lower mark down to −15.3 eV, and can pull its centre too, which comes out at −6.05 eV, so neither is given as a value.", "The highest energy at which K 3p holds most of the states is −12.30 eV, and the next band begins 7.85 eV above that.", "The remaining notes are on the crystal's structure and ground state.", "The magnetic order is undecided, since the lowest states are too close to rank with confidence.", "The electrons with a U may settle in several states, and this is the lowest that a search found in this cell."]}, "run_times": {"this_property": ["r²SCAN+U single point with density of states (12 atoms, 75 k-points, 486-point k-mesh for the density of states, spin-polarised): 93 s on 16 vCPUs (Intel Xeon)."]}}